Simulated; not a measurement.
{"series": "Core levels of the products of the adsorption of compounds of W on bare Al(111)", "what_changes": "the ligands", "about": "These values are gathered from the members' own records, and the series may have further members that aren't given here. A pair of members is compared in the methods that have both. The methods disagree on it if two put it in opposite orders, each by more than any stated margin, and it's otherwise too close to tell if one is within that margin. Signs are counted likewise. A percentage is null where the mean size is within the margin. Agreement between methods doesn't show that they're right.", "quantities": [{"quantity": "W 4f7/2 binding energy from the Fermi level, in eV", "methods_and_checks": ["Plane-wave PAW DFT in VASP 6.6.1, as the difference of total energies with and without a core hole, corrected on a surface for the hole's periodic images. Each functional takes the same structure, which r²SCAN+rVV10 in our DFT code relaxed, mostly from a learned potential's proposal. Each element's binding energies are tied to one measured line, so the functionals' agreement on their size shows little, and it's their changes between members that test them. The runs have a frozen core, and on our test molecules r²SCAN's 2p shifts of Al, Si, P and S were on average 6 to 7% larger than all-electron PySCF's, by up to 0.6 eV, and some metals' were off by as large a share or more. A small shift whose initial- and final-state parts nearly cancel can be off by a larger one. A member with unlike atoms of an element gives the sort that its note names. Unless the quantity names an element, that atom can be of another element from one member to the next, as the one that binds comes first. Outside metals each face has its own zero, its vacuum level, so a change of binding energy between faces includes that of their potentials, and spectra wouldn't show it as it stands. Members can differ in their site and coverage, and their own records have the known errors."], "members": [{"member": "WF6", "note": "4f7/2 of W in F5W, bonded to 5 F, and to 2 Al of the surface; its own record has a doubt; its sort is unchecked against measurements", "r²SCAN": 32.99, "RPBE": 32.98, "PBEsol": 32.97}, {"member": "W(CO)6", "note": "4f7/2 of W in C6O5W, bonded to 6 C, and to Al of the surface; its sort is unchecked against measurements", "r²SCAN": 31.36, "RPBE": 31.36, "PBEsol": 31.33}], "agreement": {"margin": 0.1, "all methods": {"on_each_member's_sign": {"agree": 2, "disagree": 0}, "on_each_pair's_order": {"agree": 1, "disagree": 0}}, "RPBE against r²SCAN": {"on_each_member's_sign": {"agree": 2, "disagree": 0}, "on_each_pair's_order": {"agree": 1, "disagree": 0}, "mean_difference": -0.005, "mean_absolute_difference_as_percent_of_the_mean_size": 0.0, "mean_absolute_difference_in_changes_between_members_as_percent_of_their_mean_size": 0.6}, "PBEsol against r²SCAN": {"on_each_member's_sign": {"agree": 2, "disagree": 0}, "on_each_pair's_order": {"agree": 1, "disagree": 0}, "mean_difference": -0.025, "mean_absolute_difference_as_percent_of_the_mean_size": 0.1, "mean_absolute_difference_in_changes_between_members_as_percent_of_their_mean_size": 0.6}}}, {"quantity": "shift from the substrate's own line, of a surface atom that the species has changed, in eV", "methods_and_checks": ["Plane-wave PAW DFT in VASP 6.6.1, as the difference of total energies with and without a core hole, corrected on a surface for the hole's periodic images. Each functional takes the same structure, which r²SCAN+rVV10 in our DFT code relaxed, mostly from a learned potential's proposal. Each element's binding energies are tied to one measured line, so the functionals' agreement on their size shows little, and it's their changes between members that test them. The runs have a frozen core, and on our test molecules r²SCAN's 2p shifts of Al, Si, P and S were on average 6 to 7% larger than all-electron PySCF's, by up to 0.6 eV, and some metals' were off by as large a share or more. A small shift whose initial- and final-state parts nearly cancel can be off by a larger one. A member with unlike atoms of an element gives the sort that its note names. Unless the quantity names an element, that atom can be of another element from one member to the next, as the one that binds comes first. Outside metals each face has its own zero, its vacuum level, so a change of binding energy between faces includes that of their potentials, and spectra wouldn't show it as it stands. Members can differ in their site and coverage, and their own records have the known errors."], "members": [{"member": "WF6", "note": "2p3/2 of surface Al bonded to 7 Al, and to F of the species; its own record has a doubt; its sort is unchecked against measurements", "r²SCAN": 0.22, "RPBE": 0.26, "PBEsol": 0.24}, {"member": "W(CO)6", "note": "2p3/2 of surface Al bonded to 3 Al, and to O, C and W of the species; its sort is unchecked against measurements", "r²SCAN": 0.31, "RPBE": 0.34, "PBEsol": 0.33}], "agreement": {"margin": 0.1, "all methods": {"on_each_member's_sign": {"agree": 2, "disagree": 0}, "on_each_pair's_order": {"agree": 0, "disagree": 0, "too_close_to_tell": 1}}, "RPBE against r²SCAN": {"on_each_member's_sign": {"agree": 2, "disagree": 0}, "on_each_pair's_order": {"agree": 0, "disagree": 0, "too_close_to_tell": 1}, "mean_difference": 0.035, "mean_absolute_difference_as_percent_of_the_mean_size": 13.2, "mean_absolute_difference_in_changes_between_members_as_percent_of_their_mean_size": null}, "PBEsol against r²SCAN": {"on_each_member's_sign": {"agree": 2, "disagree": 0}, "on_each_pair's_order": {"agree": 0, "disagree": 0, "too_close_to_tell": 1}, "mean_difference": 0.02, "mean_absolute_difference_as_percent_of_the_mean_size": 7.5, "mean_absolute_difference_in_changes_between_members_as_percent_of_their_mean_size": null}}}]}